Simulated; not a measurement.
{"formula": "In4AsP3", "space_group": "Amm2", "property": "lattice thermal conductivity", "of": {"temperature_K": 600}, "method": {"name": "the phonons' Boltzmann equation with three-phonon, four-phonon and isotope scattering, and wave-like tunnelling between branches, on forces from r²SCAN+rVV10", "program": "The DFT code, phono3py 4.13 and FourPhonon 1.3, with our own scripts for the force constants", "known_error": "In our test of r²SCAN near 300 K on 44 crystals that are bonded in three dimensions, it lay typically 13% above single crystals' measured values and 50% above polycrystals', and one in ten was off by a factor of 2."}, "notes": ["As and P are ordered here on sites with like surroundings, over which a real sample may mix them at random. The conductivity is the ordered model's. Scattering by disorder is left out, so the disordered alloy's may be several times lower, above all where it mixes unlike masses.", "The conductivity is a mean over directions, for the perfect lattice as it is at 0 K, whether or not that survives to this temperature.", "The force constants were fitted to the forces in 178 randomly displaced supercells, with Born charges found by perturbation theory with r²SCAN.", "The strongest bonds set the cubic forces' share, which says little of a loosely held atom.", "The carriers' medians are weighted by the heat that each mode carries, and that of the free path needn't be the product of the other two. These medians follow whichever modes still carry the heat, so more scattering can raise them.", "Branches are counted from the lowest at each wavevector.", "The phonons' mesh has 1,530 wavevectors, and a listed mode's share of the heat is that of all its equivalent wavevectors together. The modes nearest Γ also stand for the longer waves that the mesh misses, so their shares, and those of the lowest frequencies, depend on the mesh. The four-phonon rates are sampled at random, so the lifetime and share of a mode that is scattered mostly that way can be far off.", "Tunnelling between branches is in the conductivity, and is left out of the shares of the heat and of the medians. Tunnelling isn't calculated again for any figure in grains, with one isotope or without four-phonon scattering.", "The grains' walls are taken to scatter every phonon.", "Wavevectors q are in the reciprocal axes of the conventional cell."], "caution": "Some of these results are doubtful; see the notes after them.", "values": {"conductivity_W_per_m_K": 13, "conductivity_by_axis_W_per_m_K": {"a": 14, "b": 13, "c": 13}, "isotopically_pure_conductivity_W_per_m_K": 13, "conductivity_in_100_nm_grains_W_per_m_K": 5.2, "lattice_thermal_diffusivity_mm2_per_s": 8.6, "isochoric_heat_capacity_MJ_per_m3_K": 1.55, "heat_carriers": {"median_free_path_nm": 240, "median_speed_km_per_s": 2.4, "median_lifetime_ps": 99, "percent_of_heat_capacity_that_carries_half_the_heat": 0.81}, "frequency_below_which_heat_is_carried_cm-1": {"50%": 40, "90%": 87}, "percent_of_heat_by_frequency_cm-1": {"0 to 20": 13, "20 to 40": 36, "40 to 60": 31, "60 to 80": 8, "80 to 100": 5, "100 to 120": 3, "over 120": 4}, "percent_of_heat_by_branch": {"1": 25, "2": 29, "3": 23, "4": 3, "5": 3, "6": 1, "7 to 24": 16}, "modes_that_carry_the_most_heat": [{"branch": 3, "at": "q = (1/17, 1/9, 1/5)", "equivalent_wavevectors": 8, "frequency_cm-1": 40, "speed_km_per_s": 4.5, "lifetime_ps": 230, "percent_of_heat": 5.1}, {"branch": 3, "at": "q = (0, 1/9, 0)", "equivalent_wavevectors": 2, "frequency_cm-1": 21, "speed_km_per_s": 4.7, "lifetime_ps": 320, "percent_of_heat": 2.2}, {"branch": 3, "at": "q = (1/17, 1/9, 0)", "equivalent_wavevectors": 4, "frequency_cm-1": 28, "speed_km_per_s": 4.3, "lifetime_ps": 200, "percent_of_heat": 2.1}, {"branch": 3, "at": "q = (1/17, 0, 0)", "equivalent_wavevectors": 2, "frequency_cm-1": 22, "speed_km_per_s": 4.7, "lifetime_ps": 260, "percent_of_heat": 1.9}, {"branch": 3, "at": "q = (0, 0, 1/5)", "equivalent_wavevectors": 2, "frequency_cm-1": 25, "speed_km_per_s": 4.3, "lifetime_ps": 220, "percent_of_heat": 1.8}, {"branch": 3, "at": "q = (0, 1/9, 1/5)", "equivalent_wavevectors": 4, "frequency_cm-1": 36, "speed_km_per_s": 4.9, "lifetime_ps": 110, "percent_of_heat": 1.8}, {"branch": 3, "at": "q = (1/17, 0, 1/5)", "equivalent_wavevectors": 4, "frequency_cm-1": 36, "speed_km_per_s": 4.8, "lifetime_ps": 120, "percent_of_heat": 1.8}, {"branch": 2, "at": "q = (0, 0, 1/5)", "equivalent_wavevectors": 2, "frequency_cm-1": 16, "speed_km_per_s": 2.8, "lifetime_ps": 400, "percent_of_heat": 1.3}], "heat_capacity_weighted_anharmonic_linewidth_percent_of_frequency": 1.5, "cubic_forces_at_classical_thermal_displacements_percent_of_harmonic": 25, "four_phonon_percent_of_heat_carrying_phonons_scattering": 40, "tunnelling_percent_of_conductivity": 1}, "structure": {"cell": {"a": 4.195, "b": 8.392, "c": 11.87}, "sites": [["In", "2a", 0, 0, 0], ["In", "2a", 0, 0, 0.4955], ["In", "4e", 0.5, 0.2456, 0.2438], ["As", "2b", 0.5, 0, 0.8704], ["P", "2b", 0.5, 0, 0.371], ["P", "4d", 0, 0.2493, 0.6208]], "relaxed_in": "r²SCAN+rVV10", "starting_structure": "a calculated one from the Materials Project"}, "ground_state": {"method": "r²SCAN+rVV10", "program": "dft", "energy_above_hull_meV_per_atom": 4, "magnetic_order": "none"}, "notes_on_the_results": {"notes": ["The conductivity would be 104% higher without four-phonon scattering, and unchanged in the relaxation-time approximation. The rise without four-phonon scattering is more than those collisions' share suggests, partly since it rests on modes with little other scattering, which are sampled coarsely.", "Our own correction for the longest sound waves, which phono3py's mesh samples poorly, gives 11% of the conductivity.", "A separate calculation of its harmonic spectrum, by frozen waves, found no imaginary mode at its own wavevectors.", "The remaining notes are on the crystal's structure and ground state.", "At its size, the gap in r²SCAN+rVV10 is typically 20 to 40% too narrow, by our tests, and can be under half the real one."]}, "run_times": {"this_property": ["Drawing of randomly displaced supercells: 1 s on 4 vCPUs (AMD EPYC).", "r²SCAN+rVV10 single point, 132 runs: from 7 s (32 atoms, 2×2×2 k-mesh) to 20 s (40 atoms, 12 k-points) on 16 vCPUs (AMD EPYC), summing to 24 min.", "r²SCAN+rVV10 single point, 50 runs: from 8 s (24 atoms, 2×2×2 k-mesh) to 26 s (40 atoms, 4 k-points) on 4 vCPUs (AMD EPYC), summing to 13 min.", "r²SCAN DFPT permittivity and Born charges with their ground state (8 atoms, 225 k-points, 225-point k-mesh for the density and further k-points of its own for the field's response): 65 s on 16 vCPUs (AMD EPYC).", "phono3py and FourPhonon, phonon Boltzmann transport with three-phonon scattering and randomly sampled four-phonon processes, after a fit of force constants to given forces (8 atoms, 1,530 three-phonon q-points): 3.4 min on 16 vCPUs (Intel Xeon).", "Together these used 8.5 vCPU-hours."]}}